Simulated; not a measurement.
{"formula": "TaNb2Mo5", "space_group": "I4/mmm", "property": "orbital make-up of the electronic states", "method": {"name": "r²SCAN, with Löwdin's projections of the states", "program": "our DFT code", "known_error": "In our tests on 61 crystals, our DFT code and VASP agreed within 0.05 eV on a centre and 1 point on a share nine times in ten, but another choice of orbitals often changes a share by 10 to 60% of itself, and typically moves a centre by 0.1 eV, or by 0.3 for an early metal's d and 0.7 for a metal's p."}, "notes": ["Our DFT code projects the states on free atoms' orbitals, made orthogonal by Löwdin's method, and our own script averages over energy, so counts and shares are approximate.", "A shell's centre is the mean energy of the middle 80% of its filled states, over all its element's atoms, and its marks are the means around their 10% and 90% points. Its count includes its share of the bonds, so a formally empty shell has one too.", "Energies are from the Fermi level, and states are counted down to −17 eV. A shell may have gaps between its marks, so its centre is a mean and needn't be a level. Weight in a distant band can pull a mark far out, and the centre too.", "Densities of states are of both spins, and are converged to about 5%, except beside narrow peaks and in dips. Those at the Fermi level are averaged over about 0.1 eV, so beside a steep edge they take in its tail.", "The rest of the states lies in shells that aren't named, such as most elements' outer s, or in no orbital, as between the atoms. Most metals' empty p shells aren't projected on, so their neighbours' counts and shares take in part of that weight.", "These states are calculated without spin–orbit coupling, which would split Ta 5d."], "structure": {"cell": {"a": 4.528, "c": 12.796}, "sites": [["Ta", "2a", 0, 0, 0], ["Nb", "4e", 0, 0, 0.249], ["Mo", "2b", 0, 0, 0.5], ["Mo", "8g", 0, 0.5, 0.1237]], "relaxed_in": "r²SCAN", "starting_structure": "a calculated one from the Alexandria database"}, "values": {"filled_shells": {"Ta 5d": {"electrons_per_atom": 3.9, "centre_eV": -2.32, "lower_mark_eV": -4.1, "upper_mark_eV": -0.7}, "Nb 4d": {"electrons_per_atom": 4.2, "centre_eV": -2.23, "lower_mark_eV": -4.0, "upper_mark_eV": -0.7}, "Mo 4d": {"electrons_per_atom": 5.2, "centre_eV": -2.29, "lower_mark_eV": -4.1, "upper_mark_eV": -0.7}}, "states_at_the_fermi_level_per_eV_per_atom": 0.52, "mean_states_per_eV_per_atom_in_ranges_from_the_fermi_level": {"−1.5 to 0 eV": 1.15, "−0.3 to 0 eV": 0.56, "0 to 0.3 eV": 0.48, "0 to 1.5 eV": 0.55}, "shares_at_the_fermi_level_percent": {"Mo 4d": 57, "Nb 4d": 16, "Ta 5d": 8, "the rest": 18}, "states_at_the_fermi_level_per_eV_per_atom_of_its_element": {"Ta 5d": 0.33, "Nb 4d": 0.34, "Mo 4d": 0.48}}, "ground_state": {"method": "r²SCAN", "program": "our DFT code", "energy_above_hull_meV_per_atom": 20, "magnetic_order": "none"}, "notes_on_the_results": {"notes": ["Within 1.5 eV of the Fermi level the density of states, per eV and atom and averaged over about 0.1 eV, is highest (1.85) at −1.00 eV. It stays above half of that from −2.73 to −0.53 eV, which reaches beyond those 1.5 eV. Within 1.5 eV of the Fermi level it is lowest (0.36) at +0.90 eV."]}, "run_times": {"this_property": ["Our DFT code, r²SCAN single point with density of states (8 atoms, 8×8×8 k-mesh, 15×15×15 k-mesh for the density of states): 19 s on 16 vCPUs (AMD EPYC)."]}}